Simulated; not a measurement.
{"fragment": "Hf(CH3O)(CH3)", "formula": "HfC2H6O", "face": "HfSi(210)", "about": "Part of a network of reactions for the thermal atomic layer deposition of HfSi on itself. The slab was cut from the crystal at rev-vdW-DF2's lattice (a = 6.878, b = 3.778, c = 5.234 Å), and is 6.0 Å thick, with its lowest 42% of atoms held and Si outermost. In rev-vdW-DF2 it had the lowest surface energy of 39 endings of 9 low-index faces that aren't polar, each in its smallest cell, at chemical potentials midway between those of the film's equilibria with its two neighbouring solids. In rev-vdW-DF2's tests of this slab with Cl, CO and an adatom, a finer k-mesh than the energies' moved an energy of adsorption by up to 0.004 eV (0.2%), a wider cell (where the site was the same) by 0.009 eV (0.5%), and more held layers by 0.07 eV (4.1%), where the percentages are of those energies' mean size.", "method": "Plane-wave PAW DFT. rev-vdW-DF2 made the structures and vibrations, from starts that learned potentials proposed, and r²SCAN+rVV10, optB88-vdW and RPBE are single points on those structures. optB88-vdW is close kin to rev-vdW-DF2, so their agreement shows little, and RPBE has no dispersion, so it binds large fragments too weakly. A star marks what is adsorbed. Each fragment is alone in its cell on a clean face, where a film that grows is crowded and rough. Energies are electronic, with no zero-point energy unless they say so. The slab is Hf24Si24, with its lowest 20 atoms held, in a cell of 1.07 nm² by 25 Å, with a dipole correction. Its k-mesh is 2×2 shifted for structures and 3×3 for energies, which are extrapolated from a Gaussian smearing of 0.2 eV. Each energy had a search for lower electronic states. rev-vdW-DF2's also tested for a magnet, and the other methods have spin only where it found one. Free molecules and solids were relaxed in rev-vdW-DF2 too, in cells and meshes of their own, and each method has one cutoff for them and the slab. Atoms count as bonded within 1.22 times the sum of their covalent radii plus 0.1 Å, and hollows of different stacking aren't told apart. Wavenumbers are with the slab held still, so by the reduced mass the stretch of a bond to one of its atoms is too low, by up to about half where that atom is much the lighter.", "search": "The learned potential PET-MAD relaxed 112 starts, which were made by docking it at random sites. It then tried 64 changes to the lowest. Another learned potential relaxed 144 more starts. DFT relaxed 5 of the proposed structures.", "known_errors": ["Against 9 binding energies of H, O and small molecules on Ru, Rh and Ir, derived from measurements, the mean absolute error was 0.33 eV (29% of the mean size) in rev-vdW-DF2, 0.49 (43%) in r²SCAN+rVV10, 0.33 (29%) in optB88-vdW and 0.29 (25%) in RPBE. In rev-vdW-DF2, all of them were too strong. RPBE's error is mostly that of NH₃ and two alkanes, which it binds too weakly or not at all. In rev-vdW-DF2, 7 differences between them of over 0.2 eV (0.61 on average) were 25% off, and 100% had the right sign. So rev-vdW-DF2 missed our pass mark (0.2 eV and 25%, with differences under 50% off and 85% right in sign). Trends between faces are barely tested. No measured case had a halogen, a precursor or a large ligand, or was on Mo or a compound.", "In all 26 whole reactions that were checked against tabulated enthalpies (of metal halides, carbonyls and RuO₄), all four methods put the way from the gaseous precursor to the film too far uphill, by a mean 1.6 to 1.9 eV a molecule (47% to 57% of the mean size). Their spread doesn't show this error, and how it's shared among the steps is unknown.", "A random 75 early fragments were searched again, about three times as hard and from another seed. In rev-vdW-DF2 that found a state over 0.1 eV lower (3% of a mean formation energy) in 6 of them, by at most 0.8 eV. The larger ones among them had had about 50 to 65 starts on PET-MAD, where later ones have 112."], "formation_energy_eV": {"reaction": "Hf(solid) + 2 CH4(g) + H2O(g) → Hf(CH3O)(CH3)* + 2 H2(g)", "rev-vdW-DF2": -0.48, "r²SCAN+rVV10": -0.47, "optB88-vdW": -0.59, "RPBE": 0.63, "range": "1.22 eV, 225% of their mean size (0.12 eV without RPBE)", "signs": "differ, but only by RPBE's"}, "in_rev-vdW-DF2": {"bonded": "Hf to 3 Hf and 2 Si; C to 1 Hf; O to 1 Hf", "bonds_to_the_slab_Å": {"Hf1–Si(s)": [2.52, 2.81], "Hf1–Hf(s)": [3.02, 3.15, 3.24], "C2–Hf(s)": [2.57], "O10–Hf(s)": [2.22]}, "own_bonds_Å": {"Hf1–C2": 2.27, "Hf1–O10": 2.08, "C6–O10": 1.43}, "bader_charge_e": 0.04, "bader_charges_e": {"Hf1": 1.39, "C2": -0.6, "C6": 0.49, "O10": -1.24}, "work_function_eV": {"clean": 4.4, "with_it": 3.47}, "d_band_centre_of_the_bonded_atoms_when_clean_eV": 1.4, "largest_move_of_a_slab_atom_Å": 0.38, "wavenumbers_cm-1": "58 61 80 124 135 139 150 177 221 252 269 330 376 493 526 1028 1133 1151 1178 1332 1364 1420 1431 1446 2789 2839 2900 2902 2970 2979", "poses_and_their_eV_above_it_on_the_structures_mesh": [["Hf to 3 Hf and 2 Si; C to 1 Hf; O to 1 Hf", 0.0], ["Hf to 4 Hf and 2 Si; C to 1 Hf; O to 1 Hf", 0.02], ["Hf to 3 Hf and 2 Si; C to 1 Hf; H to 1 Hf", 0.13], ["Hf to 3 Hf and 2 Si; O to 1 Hf", 0.25]], "structure_Å": "Hf1 0.00 0.00 1.40; C2 1.26 -1.70 2.22; H3 0.42 -2.02 2.88; H4 1.79 -2.66 2.00; H5 1.99 -1.13 2.84; C6 -1.28 2.62 2.98; H7 -0.68 3.54 3.04; H8 -2.34 2.88 2.85; H9 -1.16 2.04 3.91; O10 -0.85 1.84 1.86; Si(s) -0.41 0.01 -1.08; Hf(s) 2.01 1.19 -0.84; Hf(s) 1.42 -2.03 -0.32; Hf(s) -0.94 2.51 -0.26; Si(s) -1.34 -2.08 0.06"}, "run_times": ["a search for a fragment's poses with the learned potential PET-MAD (58 atoms): 534 s on 16 vCPUs (Intel Xeon).", "relaxations with a learned potential, and not DFT (58 atoms): 35 s on one shared H100.", "rev-vdW-DF2 relaxation of a slab, 6 runs (48 to 58 atoms): 69 to 251 s each on 16 vCPUs (AMD EPYC, Intel Xeon).", "rev-vdW-DF2 single point on a slab, with a search for lower electronic states, 4 runs (48 to 58 atoms): 46 to 496 s each on 16 vCPUs (AMD EPYC, Intel Xeon).", "r²SCAN+rVV10 single point on a slab, with a search for lower electronic states, 2 runs (48 to 58 atoms): 94 to 179 s each on 16 vCPUs (AMD EPYC).", "optB88-vdW single point on a slab, with a search for lower electronic states, 2 runs (48 to 58 atoms): 50 to 55 s each on 16 vCPUs (AMD EPYC, Intel Xeon).", "RPBE single point on a slab, with a search for lower electronic states, 2 runs (48 to 58 atoms): 33 to 40 s each on 16 vCPUs (AMD EPYC).", "rev-vdW-DF2 force constants of an adsorbate by finite differences in the DFT code, 2 runs (58 atoms): 483 to 591 s each on 16 vCPUs (AMD EPYC)."]}